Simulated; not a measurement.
{"formula": "TiNi9Ga2", "space_group": "P4/mmm", "property": "electric field gradients and quadrupole couplings", "method": {"name": "r²SCAN", "program": "our DFT code", "known_error": "In our tests on 74 crystals, none a known magnet or with a U, 83 quadrupole couplings lay typically 10% from the measured ones, but small ones can be far off, and in four salts with nearly degenerate d orbitals Fe's Mössbauer splittings were mostly 1.6 to 3 times too large."}, "notes": ["The gradients are for atoms at rest. Vzz is the tensor's principal value of largest size. A coupling is the size of eQVzz/h, for the isotope's tabulated quadrupole moment Q (Stone, IAEA, INDC(NDS)-0833, 2021). A site's number counts its element's sites in the structure's order.", "The gradient at Ni1, Ni2, Ni3 and Ni4 is less sure than the known error says. In our repeats of gradients over 0.3 × 10²¹ V/m² that passed our other checks, our DFT code's and VASP's sizes differed by over a quarter at 17 of 48 sites of Ni and 12 of 44 of Ir, against 4% of all others.", "The gradients are those of the magnetic state, whose order, uneven filling of the orbitals or slight distortion can give a site a gradient or an asymmetry that the structure's symmetry forbids. Where it makes a site's atoms differ, the largest is given. An NQR line leaves out the hyperfine field of that order, which would split it."], "caution": "Some of these results are doubtful; see the notes after them.", "structure": {"cell": {"a": 3.557, "c": 10.587}, "sites": [["Ti", "1a", 0, 0, 0], ["Ni", "1c", 0.5, 0.5, 0], ["Ni", "2e", 0, 0.5, 0.5], ["Ni", "2h", 0.5, 0.5, 0.3349], ["Ni", "4i", 0, 0.5, 0.1685], ["Ga", "2g", 0, 0, 0.3353]], "relaxed_in": "r²SCAN", "starting_structure": "a calculated one from the Alexandria database"}, "values": {"sites": {"Ti": {"Vzz_1e21_V_per_m2": 0.46, "asymmetry": 0.0, "isotope": "49Ti", "quadrupole_coupling_size_MHz": 2.76, "highest_NQR_line_MHz": 0.592}, "Ni1": {"Vzz_1e21_V_per_m2": -4.25, "asymmetry": 0.0, "isotope": "61Ni", "quadrupole_coupling_size_MHz": 16.7, "highest_NQR_line_MHz": 8.33}, "Ni2": {"Vzz_1e21_V_per_m2": -2.3, "asymmetry": 0.11, "isotope": "61Ni", "quadrupole_coupling_size_MHz": 9.03, "highest_NQR_line_MHz": 4.52}, "Ni3": {"Vzz_1e21_V_per_m2": -1.44, "asymmetry": 0.0, "isotope": "61Ni", "quadrupole_coupling_size_MHz": 5.64, "highest_NQR_line_MHz": 2.82}, "Ni4": {"Vzz_1e21_V_per_m2": -2.47, "asymmetry": 0.09, "isotope": "61Ni", "quadrupole_coupling_size_MHz": 9.66, "highest_NQR_line_MHz": 4.84}, "Ga": {"Vzz_1e21_V_per_m2": 0.08, "asymmetry": 0.0, "Vzz_axis": "along c", "isotope": "69Ga", "quadrupole_coupling_size_MHz": 0.312, "highest_NQR_line_MHz": 0.156}}}, "ground_state": {"method": "r²SCAN", "program": "our DFT code", "energy_above_hull_meV_per_atom": 0, "magnetic_order": "ferromagnetic", "kind_of_order_is_decided_in_this_method": false}, "notes_on_the_results": {"notes": ["By Löwdin's projections, Ga's p orbital along the axis of Vzz holds 0.90 electrons, and the two across it 0.88 each on average. These counts move charge from anions to cations, so they compare only between sites with like neighbours, and to about 0.03 electron. In our tests an imbalance of under 0.2 electron followed the gradient poorly.", "At Ti, Ni1, Ni2, Ni3 and Ni4, a coarser mesh of k-points may change the gradient by up to a quarter, or by 0.04 × 10²¹ V/m² where it is small.", "The remaining notes are on the crystal's structure and ground state.", "The magnetic order is undecided, since the lowest states are too close to rank with confidence. DFT often gives a metal weak moments that the real one lacks, so this one's may not be real."]}, "run_times": {"this_property": ["Our DFT code, r²SCAN single point with electric field gradients, 2 runs (12 atoms, spin-polarised): 44 s (726 k-points) and 72 s (1,352 k-points) on 16 vCPUs (AMD EPYC).", "Our DFT code, r²SCAN single point (12 atoms, 784 k-points, spin-polarised): 42 s on 16 vCPUs (AMD EPYC).", "Together these used 42 vCPU-minutes."]}}